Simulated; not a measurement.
{"step": "AlI* → Al* + I*", "covered_by": "O*, 9 in the cell, or 8.9 a nm²", "face": "RhAl(110)", "about": "Part of a network of reactions for the thermal atomic layer deposition of RhAl on itself. The slab was cut from the crystal at rev-vdW-DF2's lattice (a = 2.990 Å), and is 6.4 Å thick, with its lowest 50% of atoms held and Al and Rh outermost. In rev-vdW-DF2 it had the lowest surface energy of 8 endings of 5 low-index faces that aren't polar, each in its smallest cell, at chemical potentials midway between those of the film's equilibria with its two neighbouring solids. In rev-vdW-DF2's tests of this slab with Cl, CO and an adatom, a finer k-mesh than the energies' moved an energy of adsorption by up to 0.04 eV (2.3%), a wider cell (where the site was the same) by 0.009 eV (0.5%), and more held layers by 0.06 eV (3.7%), where the percentages are of those energies' mean size.", "method": "Plane-wave PAW DFT in our DFT code. rev-vdW-DF2 made the structures and vibrations, from starts that learned potentials proposed, and r²SCAN+rVV10, optB88-vdW and RPBE are single points on those structures. optB88-vdW is close kin to rev-vdW-DF2, so their agreement shows little. RPBE has no dispersion, so it binds large fragments too weakly, to the slab and to each other. A star marks what is adsorbed. Energies are electronic, with no zero-point energy unless they say so. PET-MAD ran with D3 dispersion. The slab is Al32Rh32, with its lowest 32 atoms held, in a cell of 1.01 nm² by 25 Å, with a dipole correction. Its k-mesh is 2×2 shifted for structures and 3×3 for energies, which are extrapolated from a Gaussian smearing of 0.2 eV. Each energy had a search for lower electronic states. rev-vdW-DF2's also tested for a magnet, and the other methods have spin only where it found one. In a bond or a structure the slab's atoms are marked (s) and the layer's (l), and z is from the slab's highest atom under the layer alone. Atoms count as bonded within 1.22 times the sum of their covalent radii plus 0.1 Å, and hollows of different stacking aren't told apart. Wavenumbers are with the slab held still, so by the reduced mass the stretch of a bond to one of its atoms is too low, by up to about half where that atom is much the lighter. The layer is held still too, so the stretch of a heavy atom's bond to one of its light atoms can be several times too low. The layer's copies are spectators, and whatever the equation names is added to them. Every structure has that same count, which stay whole on the slab but are arranged anew, and its energy is taken against the layer alone, as its own search arranged it, which needn't be the lowest way. What is added can squeeze the spectators into the rest of a small cell, which can cost more than on a wide face at this coverage. Only a metal atom that is added, bare or in a complex, may bond to spectators, and not if one of its ligands is their like. Any other bond to one counts as another species, and so as another step. Whether such a layer would form, or last at a process's temperature, isn't tested here. Each reactant and product is at its lowest found, in a cell of its own with the whole layer.", "the_layer_alone_in_rev-vdW-DF2": {"copies_by_their_bonds": {"O to 2 Al and 1 Rh": 8, "O to 2 Al": 1}, "it_rebuilds_the_face": "It moves atoms of the slab by up to about 1.4 Å."}, "search": "The learned potential PET-MAD began 18 scans and 40 guesses with the bonds half made, tried tops in 112 further arrangements of the spectators, and refined the lowest. DFT tried 3 of its lowest paths, and a lower one may exist. Moves between sites, of the spectators too, are taken to be faster than the step.", "known_errors": ["Against 15 barriers of small molecules on Ru, Rh, Ir and NiAl, derived from measurements (three are those of functionals that match molecular beams, one of them RPBE), the mean absolute error was 0.41 eV (46% of the mean size) in rev-vdW-DF2, 0.50 (55%) in r²SCAN+rVV10, 0.35 (39%) in optB88-vdW and 0.16 (18%) in RPBE. On average rev-vdW-DF2 put the 7 from the gas 0.56 eV (77%) too low, the 5 splittings on the surface 0.29 eV (31%) too low and the 3 recombinations 0.28 eV (22%) too high. In rev-vdW-DF2, 29 differences between them of over 0.2 eV (0.87 on average) were 58% off, and 86% had the right sign. So rev-vdW-DF2 missed our pass mark (0.2 eV and 25%, with differences under 50% off and 85% right in sign). RPBE met it. Trends between faces are barely tested. No measured case had a halogen, a precursor or a large ligand, or was on Mo or a silicide.", "In all 26 whole reactions that were checked against tabulated enthalpies (of metal halides, carbonyls and RuO₄), all four methods put the way from the gaseous precursor to the film too far uphill, by a mean 1.6 to 1.9 eV a molecule (47% to 57% of the mean size). Their spread doesn't show this error, and how it's shared among the steps is unknown.", "That check is of clean faces. Among spectators only two values were checked, water's binding among O on Ru and CO's barrier to burning among O on Rh (with 0.44 of a layer, against the measured 0.5), and the mean absolute error was 0.18 eV (20% of the mean size) in rev-vdW-DF2, 0.33 (37%) in r²SCAN+rVV10, 0.18 (21%) in optB88-vdW and 0.27 (30%) in RPBE. These are too few for a pass.", "A lower arrangement may exist. A fragment that is no step's reactant has seldom had such a start.", "Of 161 random states and tops on covered faces, a search twice as long from another seed found one lower by over 0.1 eV for 29 (18%), by 1.12 eV at most, and only a higher one for 25. It found one for 1 of the 2 that had none.", "In 14 random cases with no spin in the narrower cells, VASP's r²SCAN+rVV10 gave the saddles' heights over their two ends within 0.008 eV of this program's on average (1.0% of their mean size), and 0.04 eV at worst."], "outcome": "The top is a saddle that was converged on DFT's forces, with a negative curvature along its mode. DFT relaxations from its two sides gave the structures before and after it. Those could stop at 0.05 eV/Å, so either may be a shelf and no true minimum.", "top_above_the_reactants_eV": {"covered": {"rev-vdW-DF2": 0.82, "r²SCAN+rVV10": 0.89, "optB88-vdW": 0.86, "RPBE": 1.13, "range": "0.31 eV, 34% of their mean size (0.07 eV without RPBE)"}, "clean": {"rev-vdW-DF2": 0.44, "r²SCAN+rVV10": 0.5, "optB88-vdW": 0.46, "RPBE": 0.71}}, "top_above_the_free_molecule_eV": {"covered": {"rev-vdW-DF2": -3.26, "r²SCAN+rVV10": -3.71, "optB88-vdW": -3.25, "RPBE": -2.4, "range": "1.31 eV, 42% of their mean size (0.46 eV without RPBE)", "signs": "agree"}, "clean": {"rev-vdW-DF2": -2.66, "r²SCAN+rVV10": -3.12, "optB88-vdW": -2.57, "RPBE": -1.98}}, "top_above_the_products_eV": {"covered": {"rev-vdW-DF2": 0.83, "r²SCAN+rVV10": 1.03, "optB88-vdW": 0.71, "RPBE": 0.74, "range": "0.32 eV, 39% of their mean size (0.32 eV without RPBE)"}, "clean": {"rev-vdW-DF2": 0.44, "r²SCAN+rVV10": 0.47, "optB88-vdW": 0.38, "RPBE": 0.28}}, "reaction_energy_eV": {"covered": {"rev-vdW-DF2": -0.01, "r²SCAN+rVV10": -0.14, "optB88-vdW": 0.15, "RPBE": 0.39, "range": "0.53 eV, 307% of their mean size (0.29 eV without RPBE)", "signs": "differ"}, "clean": {"rev-vdW-DF2": 0.01, "r²SCAN+rVV10": 0.03, "optB88-vdW": 0.09, "RPBE": 0.42}}, "rise_of_the_top_from_the_clean_face_eV": {"rev-vdW-DF2": -0.6, "r²SCAN+rVV10": -0.59, "optB88-vdW": -0.68, "RPBE": -0.41, "range": "0.27 eV, 47% of their mean size (0.09 eV without RPBE)", "signs": "agree"}, "rates": {"about": "By transition-state theory, at kT/h over the highest in free energy of the top and the two sides, with no tunnelling, diffusion or count of equivalent paths. Where two fragments meet, a constant is per site, and is to be multiplied by both coverages. The adsorbate's atoms vibrate harmonically on a rigid slab, with imaginary modes and those under 50 cm⁻¹ raised to that, which understates the entropy of what is loosely bound. They leave out the layer's own vibrations and the entropy of its arrangements.", "°C": [200, 300, 400], "forward": {"rev-vdW-DF2_zero_point_change_to_the_top_eV": 0.0, "rev-vdW-DF2_prefactor_over_the_top_at_300_°C_per_s": "1.7e+12", "log10_rate_constant_per_s": {"rev-vdW-DF2": [3.5, 5.0, 6.1], "r²SCAN+rVV10": [2.7, 4.4, 5.6], "optB88-vdW": [3.1, 4.7, 5.8], "RPBE": [0.2, 2.3, 3.8], "range": [3.3, 2.7, 2.3], "range_without_RPBE": [0.8, 0.6, 0.5]}}, "backward": {"rev-vdW-DF2_zero_point_change_to_the_top_eV": -0.01, "rev-vdW-DF2_prefactor_over_the_top_at_300_°C_per_s": "1.7e+12", "log10_rate_constant_per_s": {"rev-vdW-DF2": [3.4, 5.0, 6.1], "r²SCAN+rVV10": [1.3, 3.2, 4.6], "optB88-vdW": [4.8, 6.1, 7.0], "RPBE": [4.4, 5.8, 6.8], "range": [3.5, 2.9, 2.4], "range_without_RPBE": [3.5, 2.9, 2.4]}}, "from_the_gas": {"about": "Of an ideal gas that is trapped at every collision, and then either leaves or takes this step, on 15 sites a nm². It assumes a free way to where the path begins, which may be a ready hole in the layer, so the real chance may be orders of magnitude lower.", "collisions_per_site_and_s_at_10_Pa": [6500.0, 5900.0, 5500.0], "log10_chance_per_collision_if_the_way_in_is_free": {"rev-vdW-DF2": [0.0, 0.0, 0.0], "r²SCAN+rVV10": [0.0, 0.0, 0.0], "optB88-vdW": [0.0, 0.0, 0.0], "RPBE": [0.0, 0.0, 0.0], "range": [0.0, 0.0, 0.0], "range_without_RPBE": [0.0, 0.0, 0.0]}}}, "in_rev-vdW-DF2": {"apart": {"AlI*": "Al to 1 Al and 1 Rh; Al to a spectator's O (×3)", "Al*": "Al to 2 Al and 2 Rh; Al to a spectator's O (×3)", "I*": "I to 2 Al and 1 Rh"}, "along_the_path": {"before": {"eV_against_the_top_on_the_structures_mesh": -0.85, "parting_Al1–I2_Å": 2.48, "bonded": "Al to 1 Al and 1 Rh; Al to a spectator's O (×3)"}, "top": {"eV_against_the_top_on_the_structures_mesh": 0.0, "parting_Al1–I2_Å": 2.97, "bonded": "Al to 2 Al and 1 Rh; I to 1 Rh; Al to a spectator's O (×3)"}, "after": {"eV_against_the_top_on_the_structures_mesh": -0.4, "parting_Al1–I2_Å": 4.49, "bonded": "Al to 2 Al and 2 Rh; I to 2 Al and 1 Rh; Al to a spectator's O (×3)"}}, "at_the_top": {"bonds_to_the_slab_Å": {"Al1–Al(s)": [2.66, 3.12], "Al1–Rh(s)": [3.06], "I2–Rh(s)": [3.04]}, "own_bonds_Å": {"Al1–I2": 2.97}, "bader_charge_e": 1.99, "bader_charges_e": {"Al1": 2.41, "I2": -0.42}, "work_function_eV": {"the_layer_alone": 5.78, "with_it": 5.3}, "wavenumbers_cm-1": "6i 45 102 285 399 572", "to_the_nearest_spectators_Å": ["Al1–O(l) 1.71", "Al1–O(l) 1.79", "Al1–O(l) 1.82"], "structure_Å": "Al1 0.00 0.00 1.03; I2 -2.01 2.11 1.57; Al(s) -1.16 0.58 -1.30; Al(s) 2.38 -1.90 0.38; Rh(s) 1.60 0.35 -1.56; Rh(s) -2.09 2.90 -1.36; O(l) 1.38 -0.92 1.44; O(l) 0.32 1.32 -0.14; O(l) -1.33 -0.78 0.05"}}, "doubts": ["The barrier to getting through the layer from the gas has no estimate here, and may be what limits this step."], "notes_on_the_results": {"doubts": ["AlI*, with the layer, moves an atom of the slab by about 1.53 Å, so it doesn't simply lie on the face as that was cut.", "Al*, with the layer, moves an atom of the slab by about 1.61 Å, so it doesn't simply lie on the face as that was cut.", "I*, with the layer, moves an atom of the slab by about 1.81 Å, so it doesn't simply lie on the face as that was cut.", "The top, with the layer, moves an atom of the slab by about 1.68 Å, so it doesn't simply lie on the face as that was cut."]}, "run_times": ["a search for a fragment's layers with the learned potential PET-MAD (82 atoms): 1,553 s on 16 vCPUs (AMD EPYC).", "anneals by molecular dynamics, and relaxations with a learned potential, and not DFT (73 atoms): 100 s on one shared H100.", "relaxations with a learned potential, and not DFT (73 atoms): 2 s on one shared H100.", "rev-vdW-DF2 relaxation of a slab in our DFT code, 5 runs (73 atoms): 47 to 282 s each on 16 vCPUs (AMD EPYC, Intel Xeon).", "rev-vdW-DF2 single point on a slab in our DFT code, with a search for lower electronic states, 4 runs (73 to 75 atoms): 42 to 497 s each on 16 vCPUs (AMD EPYC, Intel Xeon).", "a search for a fragment's poses with the learned potential PET-MAD (66 atoms): 74 s on 16 vCPUs (AMD EPYC).", "a search for a step's saddles with the learned potential PET-MAD, 2 runs (66 to 75 atoms): 482 to 842 s each on 16 vCPUs (Intel Xeon).", "a search for a fragment's poses among spectators with the learned potential PET-MAD (75 atoms): 457 s on 16 vCPUs (Intel Xeon).", "rev-vdW-DF2 search for a saddle and its ends in our DFT code, with the learned potential PET-MAD choosing the steps (75 atoms): 540 s on 16 vCPUs (AMD EPYC).", "r²SCAN+rVV10 single point on a slab in our DFT code, with a search for lower electronic states, 2 runs (73 to 75 atoms): 145 to 167 s each on 16 vCPUs (AMD EPYC, Intel Xeon).", "optB88-vdW single point on a slab in our DFT code, with a search for lower electronic states, 2 runs (73 to 75 atoms): 28 to 33 s each on 16 vCPUs (AMD EPYC).", "RPBE single point on a slab in our DFT code, with a search for lower electronic states, 2 runs (73 to 75 atoms): 21 to 62 s each on 16 vCPUs (AMD EPYC, Intel Xeon).", "rev-vdW-DF2 force constants of an adsorbate by finite differences in our DFT code (75 atoms): 143 s on 16 vCPUs (Intel Xeon)."]}